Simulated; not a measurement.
{"formula": "BeGeN2", "space_group": "I-42d", "property": "Pockels effect", "method": {"name": "r²SCAN perturbation theory for χ⁽²⁾, the Raman tensors, the Born charges and the vibrations at Γ, in a clamped cell at 0 K and at low optical frequency", "program": "The DFT code for the response and the vibrations for the crystal's structure, with our own scripts for combining those by Veithen, Gonze and Ghosez's formula", "known_error": "In our tests on ten bulk crystals with gaps over 1.5 eV in r²SCAN, a main entry was typically 16% from the measured one and 0.6 to 1.3 times it, but three or four times off against films of AlN and GaN, and other entries were rougher."}, "notes": ["r is in Voigt's notation, with x, y and z along a, b and c. Symmetry gives the entries that aren't listed, and all change sign in the inverted crystal.", "Each largest value is over all polarisations of the light and directions of the field. The field's sense, which isn't given, is the one that makes r positive, and its parts' signs follow that.", "A field E changes the refractive index n by −n³rE/2.", "A direction in square brackets is a lattice vector's.", "The remaining notes are on the crystal's structure and ground state.", "The gap in r²SCAN is typically 20 to 30% too narrow, by our tests."], "structure": {"cell": {"a": 4.177, "c": 8.429}, "sites": [["Be", "4a", 0, 0, 0], ["Ge", "4b", 0, 0, 0.5], ["N", "8d", 0.2321, 0.25, 0.125]], "relaxed_in": "r²SCAN", "starting_structure": "a calculated one from the Alexandria database"}, "values": {"largest_r_pm_per_V": 0.13, "largest_n3r_pm_per_V": 1.38, "largest_n3r_over_the_permittivity_along_the_field_pm_per_V": 0.15, "of_the_largest_r": {"light_polarised": "along [110]", "field": "along c", "electrons_part_pm_per_V": 0.67, "ions_part_pm_per_V": -0.54, "clamped_permittivity_along_the_field": 9.5, "vibrations_that_give_most": [{"frequency_cm-1": 771, "part_pm_per_V": -0.55, "kinetic_energy": "93% on N"}, {"frequency_cm-1": 398, "part_pm_per_V": 0.23, "kinetic_energy": "38% on N, 34% on Be and 28% on Ge"}, {"frequency_cm-1": 667, "part_pm_per_V": -0.22, "kinetic_energy": "56% on Be and 44% on N"}]}, "r_pm_per_V": {"r63": -0.13, "r41": -0.04}, "electrons_parts_pm_per_V": {"r63": -0.67, "r41": -0.66}, "ions_parts_pm_per_V": {"r63": 0.54, "r41": 0.62}, "refractive_indices_for_light_polarised": {"across c": 2.214, "along c": 2.234}}, "ground_state": {"method": "r²SCAN", "program": "dft", "energy_above_hull_meV_per_atom": 0, "magnetic_order": "none"}, "notes_on_the_results": {"notes": ["The electrons' response keeps r²SCAN's own gap, which is about 3.8 eV on its k-mesh, though a mesh can miss the band edges. The cell is clamped, as above its acoustic resonances, so the part that a piezoelectric strain adds is left out.", "The product n³r is largest for about the same light and field as r.", "The ratio of n³r to the clamped permittivity along the field is largest for about the same light and field as r.", "The largest r is a small remainder of larger parts that nearly cancel, so in proportion it's less sure than usual, and may depend much on the structure.", "The structure was relaxed with older ones."]}, "run_times": {"this_property": ["r²SCAN DFPT Γ-point phonons, permittivity and Born charges with their ground state (8 atoms, 128 k-points, further k-points of its own for the field's response): 30 s on 16 vCPUs (Intel Xeon).", "r²SCAN DFPT Raman tensors and χ⁽²⁾ with their ground state (8 atoms, 4×4×4 k-mesh, further k-points of its own for the field's response): 84 s on 16 vCPUs (Intel Xeon).", "Together these used 30 vCPU-minutes."]}}